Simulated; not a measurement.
{"formula": "Ca2LaAgF8", "space_group": "I4/mmm", "property": "lattice thermal conductivity", "of": {"temperature_K": 300}, "method": {"name": "the phonons' Boltzmann equation with three-phonon, four-phonon and isotope scattering, and wave-like tunnelling between branches, on forces from r²SCAN", "program": "The DFT code, phono3py 4.13 and FourPhonon 1.3, with our own scripts for the force constants", "known_error": "In our test of r²SCAN near 300 K on 7 crystals with such strongly damped phonons, it was typically a factor of 1.4 from the measured value, and mostly too low."}, "notes": ["The crystal is taken as perfectly ordered, and any mixing of its elements on one kind of site, as in a solid solution, would usually lower the conductivity, and greatly if their masses differ widely.", "The conductivity is a mean over directions, for the perfect lattice as it is at 0 K, whether or not that survives to this temperature.", "The force constants were fitted to the forces in 76 randomly displaced supercells, with Born charges found by perturbation theory with r²SCAN.", "The strongest bonds set the cubic forces' share, which says little of a loosely held atom.", "The carriers' medians are weighted by the heat that each mode carries, and that of the free path needn't be the product of the other two. These medians follow whichever modes still carry the heat, so more scattering can raise them.", "Branches are counted from the lowest at each wavevector.", "The phonons' mesh has 810 wavevectors, and a listed mode's share of the heat is that of all its equivalent wavevectors together. The modes nearest Γ also stand for the longer waves that the mesh misses, so their shares, and those of the lowest frequencies, depend on the mesh.", "Tunnelling between branches is in the conductivity, and is left out of the shares of the heat and of the medians.", "Wavevectors q are in the reciprocal axes of the conventional cell.", "The remaining notes are on the crystal's structure and ground state.", "r²SCAN puts Cu's and Ag's filled d levels too high, so such a compound's gap is typically 1 to 2 eV too narrow, and can close."], "caution": "Some of these results are doubtful; see the notes after them.", "structure": {"cell": {"a": 5.569, "c": 11.314}, "sites": [["Ag", "2a", 0, 0, 0], ["Ca", "4d", 0, 0.5, 0.25], ["La", "2b", 0, 0, 0.5], ["F", "16m", 0.2421, 0.2421, 0.3681]], "relaxed_in": "r²SCAN", "starting_structure": "a calculated one, made by putting other elements into a structure from the Materials Project or the Crystallography Open Database and relaxing it with the learned potential PET-OMat"}, "values": {"conductivity_W_per_m_K": 2.8, "conductivity_by_axis_W_per_m_K": {"a": 2.9, "b": 2.9, "c": 2.7}, "isotopically_pure_conductivity_W_per_m_K": 2.9, "conductivity_in_100_nm_grains_W_per_m_K": 2.2, "conductivity_by_axis_within_one_100_nm_grain_W_per_m_K": {"a": 2.3, "b": 2.3, "c": 2.1}, "frequency_below_which_heat_is_carried_in_100_nm_grains_cm-1": {"50%": 65, "90%": 233}, "percent_of_heat_by_the_lowest_three_branches_in_100_nm_grains": 60, "lattice_thermal_diffusivity_mm2_per_s": 1.1, "isochoric_heat_capacity_MJ_per_m3_K": 2.54, "heat_carriers": {"median_free_path_nm": 18, "median_speed_km_per_s": 2.4, "median_lifetime_ps": 5.9, "percent_of_heat_capacity_that_carries_half_the_heat": 0.78}, "frequency_below_which_heat_is_carried_cm-1": {"50%": 50, "90%": 215}, "percent_of_heat_by_frequency_cm-1": {"0 to 50": 51, "50 to 100": 22, "100 to 150": 7, "150 to 200": 8, "200 to 250": 7, "250 to 300": 3, "over 300": 3}, "percent_of_heat_by_branch": {"1": 18, "2": 29, "3": 22, "4": 2, "5": 1, "6": 2, "7 to 36": 25}, "modes_that_carry_the_most_heat": [{"branch": 2, "at": "q = (1/9, 0, 1/5)", "equivalent_wavevectors": 8, "frequency_cm-1": 26, "speed_km_per_s": 2.8, "lifetime_ps": 55, "percent_of_heat": 6.7}, {"branch": 3, "at": "q = (1/9, 0, 0)", "equivalent_wavevectors": 4, "frequency_cm-1": 35, "speed_km_per_s": 5.0, "lifetime_ps": 24, "percent_of_heat": 5.8}, {"branch": 3, "at": "q = (0, 0, 1/5)", "equivalent_wavevectors": 2, "frequency_cm-1": 33, "speed_km_per_s": 5.6, "lifetime_ps": 33, "percent_of_heat": 4.2}, {"branch": 3, "at": "q = (1/9, 0, 1/5)", "equivalent_wavevectors": 8, "frequency_cm-1": 46, "speed_km_per_s": 4.9, "lifetime_ps": 9.7, "percent_of_heat": 3.6}, {"branch": 2, "at": "q = (1/9, 1/9, 0)", "equivalent_wavevectors": 4, "frequency_cm-1": 27, "speed_km_per_s": 2.7, "lifetime_ps": 49, "percent_of_heat": 2.9}, {"branch": 2, "at": "q = (1/9, 1/9, 1/5)", "equivalent_wavevectors": 8, "frequency_cm-1": 30, "speed_km_per_s": 2.6, "lifetime_ps": 25, "percent_of_heat": 2.3}, {"branch": 1, "at": "q = (1/9, 1/9, 1/5)", "equivalent_wavevectors": 8, "frequency_cm-1": 30, "speed_km_per_s": 2.6, "lifetime_ps": 23, "percent_of_heat": 2.1}, {"branch": 1, "at": "q = (1/9, 0, 0)", "equivalent_wavevectors": 4, "frequency_cm-1": 15, "speed_km_per_s": 2.3, "lifetime_ps": 37, "percent_of_heat": 1.8}], "heat_capacity_weighted_anharmonic_linewidth_percent_of_frequency": 5.0, "cubic_forces_at_classical_thermal_displacements_percent_of_harmonic": 22, "four_phonon_percent_of_heat_carrying_phonons_scattering": 10, "tunnelling_percent_of_conductivity": 17}, "ground_state": {"method": "r²SCAN", "program": "dft", "energy_above_hull_meV_per_atom": 38, "magnetic_order": "none"}, "notes_on_the_results": {"notes": ["The conductivity would be 10% higher without four-phonon scattering, and unchanged in the relaxation-time approximation.", "Our own correction for the longest sound waves, which phono3py's mesh samples poorly, gives 12% of the conductivity.", "The grains' walls are taken to scatter every phonon. The conductivity in grains includes 0.49 W/(m K) of tunnelling, which was calculated again with the walls' scattering added to the modes' widths. The values by axis within one grain include tunnelling.", "Tunnelling isn't calculated again for the mean values without four-phonon scattering and with one isotope of each element, but is held at 0.49 W/(m K).", "By the fitted force constants, the lowest optical mode at Γ is 93 cm⁻¹, moving the atoms mostly along c, with 71% of its kinetic energy on Ag and 24% on La; and the lowest mode of the waves that double the cell, at the zone-boundary point q = (0, 0, 1), is 59 cm⁻¹, moving the atoms mostly perpendicular to c, with 49% of its kinetic energy on Ag, 34% on La and 18% on F. A mode can be low because its atoms are heavy, so these shares needn't show which atom is held most loosely.", "At 300 K its phonons are strongly damped. Heat then also shifts their frequencies, which is left out, and can change the value by a third or more.", "A separate calculation of its harmonic spectrum, by frozen waves, found no imaginary mode at its own wavevectors."]}, "run_times": {"this_property": ["Drawing of randomly displaced supercells: 1 s on 4 vCPUs (AMD EPYC).", "r²SCAN single point, 68 runs: from 10 s (36 atoms, 4 k-points) to 26 s (48 atoms, 2×2×2 k-mesh) on 4 vCPUs (AMD EPYC), summing to 22 min.", "r²SCAN single point, 12 runs: from 8 s (60 atoms, 6 k-points) to 16 s (60 atoms, 12 k-points) on 16 vCPUs (AMD EPYC), summing to 2.2 min.", "r²SCAN DFPT permittivity and Born charges with their ground state (12 atoms, 75 k-points, further k-points of its own for the field's response): 11 s on 16 vCPUs (AMD EPYC).", "phono3py and FourPhonon, phonon Boltzmann transport with three-phonon scattering and randomly sampled four-phonon processes, after a fit of force constants to given forces (12 atoms, 810 three-phonon q-points): 3.2 min on 16 vCPUs (Intel Xeon).", "Together these used 3.0 vCPU-hours."]}}